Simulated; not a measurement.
{"material": "amorphous SiO₂/largely crystalline HfO₂ with an oxide layer of 50% B and 50% P", "family": "dipole layers between amorphous silica and largely crystalline hafnia", "design": {"dopant": "P", "codopant": "B", "share": 50}, "added_cations_1e14_per_cm2": {"B": 3.63, "P": 3.63}, "method": "Learned potentials made this structure. NEP89 quenched the two films, and PET-MAD relaxed them, and then, with every mass set to 25 u, melted the middle of the stack at 5000 K, held it at 3200 K for 4.5 ps, cooled it to 1400 K in 9 ps and then to 100 K, and relaxed it. r²SCAN at 500 eV (PAW, Γ point, dipole correction) then relaxed it for up to 12 steps, towards 0.12 eV/Å. Atoms tagged 0 stayed where the potentials put them, and those tagged 2 moved as one body. The undoped stacks' and crystalline oxides' values were calculated beforehand in the DFT code, with the same PAW files. A threshold shift is the vacuum step of a blank, which is the same stack with a layer of HfO₂, less this stack's. In trials with P alone, no chain of bonds joined the silica to the hafnia in 3 of 16 cells. The shift of such a cell is that of two separate faces with the oxide between them, and not of a bonded gate stack.", "check_against_measurements": "This method missed its check: for six elements, differences between mean shifts were 0.32 V off, where 0.25 was allowed and predicting no change gives 0.44. That supports a large change's direction, and not its size. The other quantities are unchecked. No measured shift was compared for B. No measured shift was compared for P.", "limits": "There is no silicon channel, gate metal or fixed charge, and the layer was put at the interface by hand. The potentials have no explicit long-range electrostatics. PET-MAD's energies favour large dipoles more than r²SCAN's do, so it probably exaggerates differences between layers. The slab's free faces can set its gap. The melt's height is fixed by an assumed volume for each oxide, which the added thickness mostly repeats.", "note": "This is one small glass. Its step scatters from glass to glass by 0.6 to 1.2 V, depending on the layer, so only the mean of many is a prediction. A state's shares are as the DFT code divides it among the atoms, and another division would give other shares.", "zero_of_the_shifts": "The blank only adds HfO₂ to HfO₂, which should shift nothing, yet its vacuum step lies 0.26 ± 0.05 V from that of the stack with no layer, for an unknown cause. So the zero of these shifts is unsure by about that much, and those from the blank were mostly more negative than the measured ones.", "threshold_shift_of_all_cells_V": {"mean": -0.343, "standard_error": 0.113, "cells": 126, "mean_from_the_stack_with_no_layer": -0.078}, "r2SCAN": {"vacuum_step_hafnia_less_silica_eV": -0.284, "slab_gap_eV": 4.111, "highest_filled_state_shares": {"O": 0.94, "Si": 0.0, "Hf": 0.06, "P": 0.0, "B": 0.0}, "lowest_empty_state_shares": {"O": 0.38, "Si": 0.0, "Hf": 0.61, "P": 0.01, "B": 0.0}, "threshold_shift_V": -0.45, "largest_force_left_eV_per_angstrom": 0.068, "dopants": {"B": {"effective_coordination_number": 3.16, "oxygen_bond_angstrom": 1.382, "share_of_its_oxygens_on_Si": 0.18, "share_of_its_oxygens_on_Hf": 0.36}, "P": {"effective_coordination_number": 3.91, "oxygen_bond_angstrom": 1.536, "share_of_its_oxygens_on_Si": 0.12, "share_of_its_oxygens_on_Hf": 0.62}}, "Si_O_Si_bridges": 45, "oxygens_on_one_Si": 5, "O_O_bonds": 0}, "structure_from_the_learned_potentials": {"cell_angstrom": [10.5, 10.5, 30.0], "elements": "O O Si O O O O O O O Si O O O Si Si O O Si Si O O Si Si O O Si O Si Si O Si Si Si Si Si O Si Si O Si O Si O O O O O Si O O O O O O Si O O O O O O O Si O O Si O O O O O O Hf Hf Hf O O O Hf O O O O O Hf O O O Hf Hf Hf O O O Hf O O O O O Hf O O O O O O O Hf O O O O Hf O Hf O O Hf Hf O O O Hf O O O O O Hf O Hf Hf Hf Hf O Hf O O O Hf O Hf P O O O O O B P O O O O P O B B O O O O B O O P", "tags": "101000101101001011110110100000111000111111111010111100001000001000010111221122212111221111121222212112122121221211111212211122222221111211122221111111111111111111111111", "positions_angstrom": [[8.609, 8.702, 10.319], [10.096, 2.97, 6.324], [2.007, 0.136, 11.407], [10.276, 7.886, 8.447], [8.275, 9.634, 7.804], [0.673, 5.413, 7.566], [0.5, 4.678, 11.684], [6.567, 9.819, 5.659], [1.41, 6.26, 9.948], [0.873, 0.646, 12.404], [7.968, 6.648, 6.673], [4.612, 7.498, 12.636], [10.433, 0.871, 7.869], [6.603, 4.826, 8.665], [6.018, 8.541, 12.919], [10.237, 1.318, 6.314], [4.306, 2.762, 14.148], [1.644, 8.647, 19.055], [7.986, 2.995, 12.075], [1.9, 5.162, 11.031], [8.426, 7.992, 5.817], [6.629, 2.835, 12.937], [3.922, 6.038, 13.347], [3.906, 7.888, 8.223], [2.716, 9.242, 11.841], [9.047, 0.356, 5.69], [1.273, 0.52, 8.7], [5.052, 3.951, 6.844], [8.095, 9.594, 6.191], [8.754, 8.41, 8.756], [8.744, 5.512, 10.259], [4.116, 8.66, 11.353], [3.052, 2.458, 9.888], [2.573, 0.771, 6.16], [4.541, 2.48, 7.294], [5.128, 10.182, 6.324], [3.115, 1.289, 11.045], [9.849, 0.551, 12.938], [8.768, 8.257, 11.872], [7.321, 7.766, 12.416], [9.549, 5.407, 11.683], [5.224, 5.047, 13.391], [5.66, 3.59, 13.963], [2.799, 3.941, 10.468], [2.854, 5.821, 12.16], [2.347, 10.496, 7.596], [0.788, 5.639, 16.605], [4.578, 6.407, 8.074], [8.07, 4.288, 9.406], [8.933, 1.698, 12.247], [9.715, 6.96, 12.134], [7.628, 3.16, 10.489], [7.896, 7.128, 8.242], [5.435, 1.147, 7.006], [3.135, 2.264, 6.498], [9.962, 4.317, 7.286], [9.894, 0.785, 14.527], [4.354, 2.448, 8.901], [2.32, 7.533, 7.984], [6.473, 6.124, 6.316], [8.878, 5.3, 6.563], [1.109, 0.936, 5.479], [4.108, 8.274, 9.804], [0.96, 6.769, 8.46], [9.624, 3.639, 8.733], [4.681, 8.892, 7.21], [5.628, 5.337, 7.467], [1.727, 2.045, 9.078], [3.78, 10.468, 5.4], [9.286, 9.563, 12.653], [1.718, 10.284, 17.034], [1.21, 10.154, 10.034], [5.754, 5.717, 22.589], [7.009, 2.215, 24.17], [10.167, 9.201, 20.167], [5.568, 2.08, 20.457], [8.477, 5.719, 22.776], [5.754, 2.215, 22.588], [5.717, 0.466, 24.545], [2.727, 5.789, 16.729], [5.715, 7.472, 24.545], [2.785, 3.761, 17.061], [2.132, 1.862, 14.763], [2.012, 2.057, 18.859], [0.462, 3.967, 24.537], [9.593, 7.467, 23.063], [7.232, 6.356, 17.197], [1.764, 3.736, 20.682], [7.386, 2.707, 19.997], [3.154, 9.428, 20.509], [6.5, 7.414, 20.436], [7.011, 9.214, 24.17], [8.122, 8.428, 20.326], [3.229, 2.218, 22.785], [5.757, 9.212, 22.587], [9.591, 3.967, 23.062], [0.463, 0.466, 24.538], [10.487, 2.152, 16.384], [8.479, 9.216, 22.777], [4.681, 2.325, 18.663], [8.114, 3.982, 17.275], [4.341, 7.47, 23.075], [7.18, 5.656, 19.976], [8.158, 7.465, 24.593], [2.903, 3.967, 24.597], [5.735, 7.705, 18.597], [5.715, 3.969, 24.546], [4.473, 3.748, 20.829], [8.156, 3.967, 24.589], [1.754, 9.216, 24.17], [9.746, 4.192, 20.903], [0.461, 7.467, 24.538], [4.346, 7.814, 20.927], [4.279, 0.474, 20.968], [5.304, 0.557, 17.636], [4.768, 5.665, 17.479], [8.378, 0.943, 19.088], [0.505, 5.711, 22.581], [6.413, 0.397, 19.331], [1.755, 5.715, 24.169], [7.01, 5.717, 24.17], [2.344, 5.615, 18.992], [9.402, 0.551, 20.876], [9.462, 7.007, 16.857], [9.592, 0.468, 23.064], [3.226, 9.22, 22.785], [2.902, 0.468, 24.6], [3.227, 5.719, 22.783], [0.501, 2.215, 22.583], [8.158, 0.466, 24.592], [4.343, 0.468, 23.076], [9.502, 9.967, 18.486], [8.432, 4.291, 19.347], [0.665, 2.005, 20.411], [3.189, 3.737, 19.202], [4.343, 3.969, 23.073], [7.069, 1.771, 17.121], [1.888, 1.91, 16.811], [3.255, 6.07, 14.782], [0.504, 9.212, 22.583], [8.475, 2.216, 22.776], [1.756, 2.216, 24.169], [2.901, 7.467, 24.598], [0.774, 5.554, 20.377], [3.59, 1.42, 14.596], [3.699, 9.759, 18.444], [8.484, 2.535, 15.2], [5.461, 9.49, 11.712], [9.748, 2.412, 19.014], [6.181, 9.78, 16.58], [9.682, 1.804, 15.39], [7.508, 3.004, 16.315], [6.1, 9.113, 14.351], [3.983, 1.254, 16.143], [8.661, 4.394, 12.597], [7.777, 8.215, 15.783], [2.376, 9.133, 17.754], [1.421, 0.087, 20.608], [6.419, 8.718, 15.69], [10.257, 6.023, 17.354], [3.896, 0.294, 13.722], [5.438, 7.598, 16.066], [10.052, 5.508, 18.65], [10.486, 7.337, 20.838], [8.164, 7.235, 16.595], [6.361, 3.658, 15.476], [2.696, 7.913, 16.936], [5.742, 6.82, 17.348]]}, "structure_after_r2SCAN": {"cell_angstrom": [10.5, 10.5, 30.0], "elements": "O O Si O O O O O O O Si O O O Si Si O O Si Si O O Si Si O O Si O Si Si O Si Si Si Si Si O Si Si O Si O Si O O O O O Si O O O O O O Si O O O O O O O Si O O Si O O O O O O Hf Hf Hf O O O Hf O O O O O Hf O O O Hf Hf Hf O O O Hf O O O O O Hf O O O O O O O Hf O O O O Hf O Hf O O Hf Hf O O O Hf O O O O O Hf O Hf Hf Hf Hf O Hf O O O Hf O Hf P O O O O O B P O O O O P O B B O O O O B O O P", "tags": "101000101101001011110110100000111000111111111010111100001000001000010111221122212111221111121222212112122121221211111212211122222221111211122221111111111111111111111111", "positions_angstrom": [[8.607, 8.715, 10.319], [10.096, 2.97, 6.324], [1.958, 0.233, 11.452], [10.276, 7.886, 8.447], [8.275, 9.634, 7.804], [0.673, 5.413, 7.566], [0.502, 4.737, 11.72], [6.567, 9.819, 5.659], [1.368, 6.283, 9.948], [0.791, 0.759, 12.4], [7.968, 6.648, 6.673], [4.593, 7.693, 12.589], [10.433, 0.871, 7.869], [6.603, 4.826, 8.665], [5.977, 8.793, 12.843], [10.237, 1.318, 6.314], [4.154, 2.989, 13.903], [1.412, 9.216, 18.927], [7.913, 3.03, 12.05], [1.889, 5.209, 11.032], [8.426, 7.992, 5.817], [6.508, 2.979, 12.839], [3.883, 6.258, 13.286], [3.906, 7.888, 8.223], [2.68, 9.328, 11.83], [9.047, 0.356, 5.69], [1.273, 0.52, 8.7], [5.052, 3.951, 6.844], [8.095, 9.594, 6.191], [8.754, 8.41, 8.756], [8.76, 5.518, 10.246], [4.073, 8.784, 11.306], [3.031, 2.5, 9.87], [2.573, 0.771, 6.16], [4.541, 2.48, 7.294], [5.128, 10.182, 6.324], [3.07, 1.364, 11.048], [9.778, 0.629, 12.96], [8.747, 8.32, 11.893], [7.264, 7.941, 12.434], [9.532, 5.43, 11.691], [5.178, 5.271, 13.317], [5.539, 3.779, 13.83], [2.773, 3.991, 10.437], [2.86, 5.956, 12.082], [2.347, 10.496, 7.596], [0.604, 6.163, 16.452], [4.578, 6.407, 8.074], [8.077, 4.298, 9.398], [8.792, 1.693, 12.228], [9.628, 6.982, 12.163], [7.609, 3.171, 10.454], [7.896, 7.128, 8.242], [5.435, 1.147, 7.006], [3.135, 2.264, 6.498], [9.962, 4.317, 7.286], [9.787, 0.968, 14.53], [4.354, 2.448, 8.901], [2.32, 7.533, 7.984], [6.473, 6.124, 6.316], [8.878, 5.3, 6.563], [1.109, 0.936, 5.479], [4.075, 8.312, 9.786], [0.96, 6.769, 8.46], [9.624, 3.639, 8.733], [4.681, 8.892, 7.21], [5.628, 5.337, 7.467], [1.734, 2.062, 9.03], [3.78, 10.468, 5.4], [9.301, 9.606, 12.679], [1.51, 10.803, 16.895], [1.181, 10.219, 10.063], [5.459, 6.33, 22.46], [6.714, 2.828, 24.041], [9.939, 9.769, 20.066], [5.325, 2.662, 20.343], [8.182, 6.333, 22.646], [5.46, 2.829, 22.459], [5.422, 1.08, 24.416], [2.54, 6.313, 16.63], [5.42, 8.085, 24.415], [2.585, 4.294, 16.954], [1.899, 2.402, 14.631], [1.752, 2.603, 18.745], [0.167, 4.581, 24.408], [9.298, 8.081, 22.934], [7.056, 6.867, 17.058], [1.495, 4.305, 20.557], [7.134, 3.279, 19.846], [2.9, 10.007, 20.399], [6.252, 7.882, 20.353], [6.716, 9.827, 24.041], [7.889, 8.86, 20.314], [2.934, 2.832, 22.655], [5.462, 9.826, 22.458], [9.296, 4.581, 22.933], [0.168, 1.08, 24.408], [10.286, 2.522, 16.284], [8.184, 9.83, 22.647], [4.43, 2.864, 18.54], [7.996, 4.434, 17.014], [4.046, 8.084, 22.946], [6.922, 6.15, 19.79], [7.863, 8.079, 24.464], [2.608, 4.581, 24.468], [5.58, 8.26, 18.471], [5.42, 4.583, 24.416], [4.218, 4.33, 20.696], [7.861, 4.581, 24.46], [1.459, 9.83, 24.041], [9.46, 4.8, 20.752], [0.166, 8.081, 24.408], [4.082, 8.392, 20.797], [3.994, 1.075, 20.834], [5.055, 1.076, 17.568], [4.592, 6.206, 17.376], [8.113, 1.491, 18.976], [0.21, 6.325, 22.452], [6.154, 0.932, 19.264], [1.46, 6.329, 24.04], [6.715, 6.331, 24.041], [2.117, 6.162, 18.849], [9.14, 1.128, 20.765], [9.286, 7.549, 16.692], [9.297, 1.082, 22.935], [2.932, 9.833, 22.655], [2.608, 1.082, 24.47], [2.932, 6.332, 22.654], [0.207, 2.829, 22.453], [7.863, 1.08, 24.463], [4.048, 1.082, 22.946], [9.208, 10.482, 18.402], [8.209, 4.826, 19.151], [0.396, 2.575, 20.296], [2.936, 4.286, 19.098], [4.048, 4.583, 22.944], [6.942, 2.214, 17.126], [1.696, 2.441, 16.715], [3.182, 6.407, 14.688], [0.209, 9.826, 22.453], [8.18, 2.83, 22.647], [1.461, 2.83, 24.04], [2.606, 8.081, 24.468], [0.52, 6.122, 20.239], [3.298, 1.796, 14.495], [3.48, 10.294, 18.328], [8.288, 2.709, 15.087], [5.403, 9.664, 11.587], [9.499, 2.963, 18.887], [5.856, 10.375, 16.373], [9.52, 2.041, 15.315], [7.388, 3.346, 16.188], [6.001, 9.553, 14.185], [3.717, 1.749, 16.042], [8.641, 4.398, 12.575], [7.577, 8.849, 15.804], [2.162, 9.664, 17.632], [1.156, 0.659, 20.485], [6.212, 9.273, 15.586], [10.067, 6.559, 17.197], [3.453, 0.555, 13.735], [5.261, 8.126, 15.946], [9.837, 6.056, 18.488], [10.334, 7.927, 20.681], [7.978, 7.799, 16.511], [6.183, 3.874, 15.348], [2.498, 8.436, 16.828], [5.569, 7.356, 17.235]]}, "run_times": ["melt and quench of 2 cells with the learned potential PET-MAD, 64 runs (168 atoms): 2,124 to 6,098 s each on 4 vCPUs (AMD EPYC, Intel Xeon).", "r²SCAN relaxation, 128 runs (168 atoms): 118 to 1,279 s each on 16 vCPUs (AMD EPYC, Intel Xeon).", "HSE06 single point, 4 runs (168 atoms): 417 to 1,063 s each on 16 vCPUs (AMD EPYC, Intel Xeon)."]}